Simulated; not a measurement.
{"formula": "CaCo2Ga2B", "space_group": "P4/mmm", "property": "magnetic ground state among collinear orders", "method": {"name": "r²SCAN", "program": "dft", "known_error": "On metals of V to Ni other than oxides and halides in our tests, it told rightly whether a magnet has a net moment or is an antiferromagnet in 82 of 96, made strong magnets' net moments 14% too large on average, and gave moments to 13 of 22 that have no magnetic order. Its competing phases and elements may have used any of our builds. Put on one zero, their energies agreed within 0.13 meV per atom in nine of ten, but about one magnetic run in fifty ended in another state."}, "notes": ["The moments are spins alone, and a site's is that within a sphere whose radius is about 0.4 of its atom's shortest bond.", "r²SCAN puts the magnetic metals Cr, Fe and Co too low in energy beside many of their compounds, so one that has been made can seem unstable, most of all where that element is among its competing phases.", "Plain r²SCAN's moments in the antiferromagnetic metals that we tested were about right where the measured ones are large, but 1 to 2 μB too high where those are about 2 μB or less. Plain r²SCAN also gives moments, small or large, to many metals that have no magnetic order."], "caution": "Some of these results are doubtful; see the notes after them.", "values": {"magnetic_order": "antiferromagnetic", "kind_of_order_is_decided_in_this_method": true, "net_moment_μB_per_formula_unit": 0.0, "site_moments_μB": {"Co": [0.65, -0.65], "B": [0.04, -0.04]}, "list_of_orders": [{"order": "the ground state's order (spins opposed in none of the Co–Co pairs at 2.77 Å, all at 5.52 Å and none at 5.54 Å)", "energy_meV_per_magnetic_atom": -4.4}, {"order": "spins opposed in none of the Co–Co pairs at 2.77 Å, half at 5.52 Å and none at 5.54 Å", "energy_meV_per_magnetic_atom": -2.9}, {"order": "parallel spins", "energy_meV_per_magnetic_atom": 0}, {"order": "spins opposed in half of the Co–Co pairs at 2.77 Å, none at 5.52 Å and none at 5.54 Å", "energy_meV_per_magnetic_atom": 12.5}, {"order": "spins opposed in all of the Co–Co pairs at 2.77 Å, none at 5.52 Å and none at 5.54 Å (0.4 μB on Co)", "energy_meV_per_magnetic_atom": 68}]}, "structure": {"cell": {"a": 3.917, "c": 5.527}, "sites": [["Ca", "1a", 0, 0, 0], ["Co", "2e", 0, 0.5, 0.5], ["Ga", "2h", 0.5, 0.5, 0.2374], ["B", "1b", 0, 0, 0.5]], "relaxed_in": "r²SCAN", "starting_structure": "a calculated one from the Alexandria database"}, "ground_state": {"method": "r²SCAN", "program": "dft", "energy_above_hull_meV_per_atom": 57}, "notes_on_the_results": {"notes": ["By their coarse meshes of k-points, the list's energies can be several meV off.", "Spins are parallel out to 3.92 Å, and opposed in 1/3 of the Co–Co pairs at 5.54 Å and in half at 6.19 Å. The spins form alternating (001) layers, 5.5 Å apart.", "This is the lowest state found from 11 collinear starts. The list's distances and energies, per Co, are from rougher runs with fewer k-points, on the structure relaxed from parallel spins. With the two compared states relaxed and with the full k-points, this state lies 5.8 meV per Co below parallel spins. The list leaves out further states, from +17.2 up."]}}